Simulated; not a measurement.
{"formula": "Li2SrGeS4", "space_group": "I-42m", "property": "point defect", "of": {"defect": "Co on Li's site"}, "method": {"name": "r²SCAN supercell at one k-point, searched from several starting structures in PBEsol, corrected for its size, and set against HSE06's band edges", "program": "VASP 6.6.1, with our DFT code for the band edges and the permittivity, and pydefect 0.10.1 for the correction", "known_error": "Twenty-nine levels of Ti to Cu, nearly all in tetrahedral semiconductors, were 0.2 eV from measured ones on average, but both in gaps of over 3.5 eV were 0.8 too high; formation energies were 0.5 eV off for Schottky and Frenkel pairs, nearly all in halides, and a like calculation of neutral oxygen vacancies was 0.8 eV off."}, "notes": ["Charges from +4 to −2 were calculated, in a supercell of 48 atoms whose images lie 10.2 Å apart. There, at one mean-value k-point, away from Γ, VASP relaxed 38 defect structures with PBEsol, and then, with r²SCAN, the best at each charge that the defect held. A relaxation stops, often at its first step in the second functional, once it is predicted to gain under 4 meV more in the first or 8 meV in the second, and that gain is counted. One that runs out of steps may have up to 50 meV left. The size correction (after Kumagai and Oba) uses a static permittivity of 8.7 to 9.9 by axis.", "The remaining notes are on the crystal's structure and ground state.", "The gap in r²SCAN is typically 20 to 30% too narrow, by our tests."], "caution": "Some of these results are doubtful; see the notes after them.", "values": {"host_band_gap_eV": 3.25, "stable_charges": [2, 1, 0], "transition_levels": [{"charges": "+2/+1", "above_valence_band_eV": 0.05, "below_conduction_band_eV": 3.2}, {"charges": "+1/0", "above_valence_band_eV": 1.83, "below_conduction_band_eV": 1.41}], "formation_energy_with_fermi_level_at_valence_band_top_eV": {"+2": -1.18, "+1": -1.14, "0": 0.7, "-1": 4.46, "-2": 7.4}, "formation_energy_with_fermi_level_in_mid_gap_eV": 0.49, "growth_for_these_energies": {"favours_the_defect": "most", "chemical_potentials_from_elements_at_0_K_eV": {"Co": -0.33, "Li": -2.14}, "in_equilibrium_with": ["solid Sr₂GeS₄ from the Materials Project", "solid Co₃S₄ from the Materials Project", "solid SrS from the Materials Project", "solid Co₂Ge₃S₃ from the Materials Project"]}, "unpaired_electrons": {"+2": 2, "+1": 3, "0": 2}, "capture_of_a_carrier": {"charge_before": 0, "captures": "hole", "zero_phonon_line_eV": 1.83, "relaxation_energy_eV": 0.38, "mean_phonon_energy_meV": 34, "huang_rhys_factor": 11.3, "classical_barrier_to_nonradiative_capture_eV": 1.37, "emission_peak_if_radiative_eV": 1.45, "emission_width_at_300_K_eV": 0.35}}, "structure": {"cell": {"a": 6.56, "c": 7.822}, "sites": [["Li", "4d", 0, 0.5, 0.25], ["Sr", "2a", 0, 0, 0], ["Ge", "2b", 0, 0, 0.5], ["S", "8i", 0.1959, 0.1959, 0.3379]], "relaxed_in": "r²SCAN", "starting_structure": "a measured one from the Crystallography Open Database"}, "ground_state": {"method": "r²SCAN", "program": "our DFT code", "energy_above_hull_meV_per_atom": 0, "magnetic_order": "none"}, "notes_on_the_results": {"notes": ["Aligned by the mean electrostatic potential, HSE06's valence-band top lies 0.44 eV below r²SCAN's, and its conduction-band bottom 0.23 eV above r²SCAN's, whose gap is 2.58 eV with the supercell's settings. Unless it is said below, a deep level stays put while those edges move, so its depth changes by that edge's shift.", "No negative state was found to be stable in the gap (though the crossing (0/−2) lies only 0.11 eV inside the conduction band).", "At a charge of +2, with two unpaired electrons and 92% of the atoms' spin on one Co, it has 4 S at 2.23 Å, where Li had 4 S at 2.47 Å. At a charge of +1, with three unpaired electrons and 89% of the atoms' spin on one Co, it has 4 S at 2.32 Å, where Li had 4 S at 2.47 Å. At a charge of 0, with two unpaired electrons and 96% of the atoms' spin on one Co, it has 4 S at 2.37 Å, where Li had 4 S at 2.47 Å.", "At a charge of 0 the defect can capture a hole from the valence-band top, which frees 1.83 eV. The atoms then move, by 2.3 amu^½ Å in mass-weighted distance, and give 0.38 eV to phonons, so the emission peaks at 1.45 eV. Of that relaxation, 0.21 eV is the correction for the cell's size, mostly for the ions' polarisation beyond it. The motion and its forces are only those within the cell. By the forces that set off that motion, the phonons' mean energy is 34 meV, and so the Huang–Rhys factor is 11. That makes the band 0.27 eV wide at half its height in the cold, and 0.35 eV at 300 K. The two states' parabolas cross 1.4 eV up, which is the classical barrier to capture without light. Any error in HSE06's gap passes into these energies. Stiff modes rule the phonons' mean energy, so the Huang–Rhys factor is a lower bound. This isn't the light of a transition within Co's own d or f shells, which wasn't calculated. In our tests in GaN, this method's emission peaks were 0.15 to 0.9 eV too low.", "Where Co has a partly filled d or f shell, its levels are less sure, since r²SCAN misplaces such a shell. That near the valence-band top, and at so high a charge, (+2/+1) may not lie in the gap at all, given the error of the correction for the cell's size.", "With the Fermi level at the valence-band top, the formation energy is 1.26 eV at a charge of +4. By these runs that charge is never stable, and in a larger cell the defect may not keep it.", "With the Fermi level less than 1.14 eV above the valence-band top its energy is below zero, so it would form until it had pushed the Fermi level back.", "At a charge of −1, where it isn't stable, the last carriers may be the band's own, which only so small a cell holds near the defect. The level (+2/+1) lies inside r²SCAN's own valence band, and would leave the gap if it moved with that edge to HSE06's. Only the nearest neighbours are listed, so longer bonds may be left out. HSE06 often makes so wide a gap too narrow, by a few tenths of an eV or, in the widest, by over 2 eV, so levels may lie further from one edge or both than is given, and one just inside the true gap may be missed. The edges' error also passes into the formation energies of charged states, and of those with a shallow or localised carrier."]}, "run_times": {"this_property": ["Our DFT code, r²SCAN single point (8 atoms, 75 k-points): 6 s on 4 vCPUs (Intel Xeon).", "Our DFT code, HSE06 single point with band energies (8 atoms, 75 k-points, bands at 3 k-points): 24 s on 16 vCPUs (AMD EPYC).", "Our DFT code, r²SCAN single point with band energies (8 atoms, 5×5×5 k-mesh, bands at 4 k-points): 5 s on 4 vCPUs (Intel Xeon).", "Our DFT code, r²SCAN DFPT Γ-point phonons, permittivity and Born charges with their ground state (8 atoms, 5×5×5 k-mesh, further k-points of its own for the field's response): 18 s on 16 vCPUs (AMD EPYC).", "pydefect, finite-size charge corrections, 43 runs: 1 to 4 s each on 4 vCPUs, summing to 86 s.", "Its runs, timed or not, include those on the perfect crystal, and any on an element, but not those behind its hull of competing phases."]}}